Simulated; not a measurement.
{"formula": "TiW", "space_group": "Cmmm", "property": "magnetic moments under pressure", "method": {"name": "r²SCAN, from cells of slightly less and more volume with the shape and atoms relaxed, at 0 K", "program": "dft", "known_error": "In our tests of r²SCAN on three strongly magnetic metals, the net moment's fall with pressure was within 12% of the measured one in two of them, but three times too small in YFe₂, and in 29 crystals whose d ln m/d ln V was 1 or more, another meta-GGA found no magnetic order in half, and typically differed by a factor of two in the rest."}, "notes": ["The values leave out spin–orbit coupling."], "caution": "The crystal's structure or ground state is in some doubt; see the notes after the results.", "values": {"log_moment_slope_with_log_volume": 5.05, "hydrostatic_bulk_modulus_GPa": 203}, "structure": {"cell": {"a": 4.454, "b": 15.877, "c": 4.537}, "sites": [["Ti", "2a", 0, 0, 0], ["Ti", "4i", 0, 0.1981, 0], ["Ti", "4j", 0, 0.0975, 0.5], ["W", "2c", 0.5, 0, 0.5], ["W", "4i", 0, 0.3987, 0], ["W", "4j", 0, 0.2981, 0.5]], "relaxed_in": "r²SCAN", "starting_structure": "a calculated one from the Open Quantum Materials Database"}, "ground_state": {"method": "r²SCAN", "program": "dft", "energy_above_hull_meV_per_atom": 44, "magnetic_order": "antiferromagnetic"}, "notes_on_the_results": {"notes": ["With 2% less and more volume (steps of 0.02 in ln V), and the shape and atoms relaxed, in the same magnetic order, the pressure changes by +4.21 and −3.90 GPa, which is a bulk modulus of 203 GPa. Each 1% of volume changes a by 0.35%, b by 0.35% and c by 0.30%.", "The integral of the spin density's size, which is 0.23 μB per atom, changes by −10.34% when squeezed and by +9.88% when stretched, so d ln m/d ln V is 5.05.", "The remaining notes are on the crystal's structure and ground state.", "Only some starts reach its moments, and DFT often gives such a metal moments that the real one lacks, so this one's may not be real."]}, "run_times": {"this_property": ["r²SCAN relaxation in a fixed cell, 8 runs (20 atoms, 288 k-points, spin-polarised): from 62 s (1 step) to 1.8 min (2 steps) on 16 vCPUs (AMD EPYC), summing to 12 min."]}}